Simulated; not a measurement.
{"formula": "MgCdSe2", "space_group": "P3m1", "property": "point defect", "of": {"defect": "Li on Cd's site"}, "method": {"name": "HSE06 supercell at one k-point, with the atoms held where r²SCAN+rVV10 left them after a search in PBEsol, and corrected for its size", "program": "VASP 6.6.1, with our DFT code for the band gap and the permittivities, and pydefect 0.10.1 for the correction", "known_error": "Only two deep acceptors' levels were checked, which were 0.06 and 0.13 eV deeper than measured; it binds localised holes less deeply than our study in r²SCAN, by up to 2 eV in the widest gaps."}, "notes": ["Charges from +1 to −1 were calculated, in a supercell of 48 atoms whose images lie 11.0 Å apart. There, at one mean-value k-point, away from Γ, VASP relaxed ten defect structures with PBEsol, and then, with r²SCAN+rVV10, the best at each charge that the defect held. A relaxation stops, often at its first step in the second functional, once it is predicted to gain under 4 meV more in the first or 8 meV in the second, and that gain is counted. One that runs out of steps may have up to 50 meV left. The size correction (after Kumagai and Oba) uses a static permittivity of 7.8 to 8.2 by axis.", "This Li has no valence electron left to give once the defect's charge is −1, so at +1 the further holes are on the host's atoms. Only the nearest neighbours are listed, so longer bonds may be left out.", "The remaining notes are on the crystal's structure and ground state.", "The gap in r²SCAN+rVV10 is typically 20 to 30% too narrow, by our tests."], "caution": "Some of these results are doubtful; see the notes after them.", "values": {"host_band_gap_eV": 2.36, "stable_charges": null, "transition_levels": [{"charges": "+1/-1", "above_valence_band_eV": null, "below_conduction_band_eV": null}]}, "structure": {"cell": {"a": 4.262, "c": 6.922}, "sites": [["Mg", "1a", 0, 0, 0], ["Cd", "1b", "1/3", "2/3", 0.4932], ["Se", "1a", 0, 0, 0.6285], ["Se", "1b", "1/3", "2/3", 0.1111]], "relaxed_in": "r²SCAN+rVV10", "starting_structure": "a calculated one from the Open Quantum Materials Database"}, "ground_state": {"method": "r²SCAN+rVV10", "program": "our DFT code", "energy_above_hull_meV_per_atom": 13, "magnetic_order": "none"}, "notes_on_the_results": {"notes": ["VASP then ran HSE06 on three of the defect's structures and on the perfect cell, with the atoms held. Those are the states that were stable in r²SCAN or might become so, and the hybrid hasn't tested any other charge. The valence-band top is the perfect cell's highest level, moved by r²SCAN's step from its k-point to the true top, and the gap of 2.4 eV is HSE06's by our DFT code.", "As the Fermi level rises through the gap, the defect's charge seems to go from +1 to −1. (+1/−1) isn't settled: at a charge of 0, the study in r²SCAN, with self-interaction taken out, traps its hole, and the hybrid binds it less than that study does, and by under 0.6 eV if at all, on a structure from that study. Whatever that state's energy, the charges +1 and −1 cross 0.37 eV above the valence-band top and 1.99 eV below the conduction-band bottom, so the acceptor level is at least that deep. The charge of +1 may not be stable at all, since the state at a charge of 0 may lie lower.", "Counting from the valence-band top, the study from r²SCAN+rVV10's energies, in the same gap, has (+1/0) unsettled at 0.01 eV; (0/−1) at 0.42 eV. That study's energy at a charge of 0 isn't plain r²SCAN's, whose self-interaction tends to spread a carrier. The trapped hole's energy is taken from its orbital, as calculated in the same structure without that carrier.", "At a charge of −1, it has 4 Se at 2.53 Å, where Cd had 4 Se at 2.64 Å. At a charge of +1, it has 4 Se at 2.42 to 2.56 Å, where Cd had 4 Se at 2.64 Å, and lies 0.5 Å off the site, and 2 Se atoms have moved 0.9 to 1.0 Å off their sites, and two Se have formed a bond of 2.42 Å.", "With self-interaction taken out, the study in r²SCAN traps a hole 0.42 eV from the valence-band top, at a charge of 0. Methods can differ by half an eV or more on such a carrier, even on one structure.", "These further numbers aren't settled. A state at a charge of 0 isn't counted, since a carrier is bound less than in r²SCAN with its self-interaction taken out. If it is counted, then by HSE06's own states, at +1, 0 and −1, the metastable (0/−1) lies 0.03 eV above the valence-band top. The energy of so spread a hole depends on the cell. At its one k-point, the perfect crystal's highest filled level lies 0.16 eV below the valence-band top, and the hole gains up to 0.10 eV by exchange with itself."]}, "run_times": {"this_property": ["Our DFT code, r²SCAN single point, 2 runs (4 atoms): 7 s (108 k-points) and 9 s (450 k-points) on 4 vCPUs (AMD EPYC).", "Our DFT code, r²SCAN single point with band energies, 2 runs (4 atoms, 108 k-points): 6 s (bands at 3 k-points) and 8 s (bands at 69 k-points) on 4 vCPUs (AMD EPYC).", "Our DFT code, HSE06 single point (4 atoms, 108 k-points): 12 s on 16 vCPUs (Intel Xeon).", "Our DFT code, r²SCAN single point with band energies (4 atoms, 240 k-points, bands at 4 k-points): 10 s on 4 vCPUs (Intel Xeon).", "Our DFT code, r²SCAN DFPT Γ-point phonons, permittivity and Born charges with their ground state (4 atoms, 196 k-points, further k-points of its own for the field's response): 58 s on 4 vCPUs (Intel Xeon).", "pydefect, finite-size charge corrections, 17 runs: 2 to 3 s each on 4 vCPUs (AMD EPYC), summing to 37 s.", "Its runs, timed or not, include those on the perfect crystal, and the semilocal search for the defect's structures."]}}